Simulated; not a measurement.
{"step": "H2* + Cl* → HCl* + H*", "face": "Cu(111)", "about": "Part of a network of reactions for the thermal atomic layer deposition of Cu on itself. The slab was cut from the crystal at rev-vdW-DF2's lattice (a = 3.608 Å), and is 6.2 Å thick, with its lowest 50% of atoms held. In rev-vdW-DF2's tests of this slab with Cl, CO and an adatom, a finer k-mesh than the energies' moved an energy of adsorption by up to 0.02 eV (1.4%), a wider cell (where the site was the same) by 0.03 eV (2.2%), and more held layers by 0.04 eV (3.0%), where the percentages are of those energies' mean size.", "method": "Plane-wave PAW DFT in our DFT code. rev-vdW-DF2 made the structures and vibrations, from starts that learned potentials proposed, and r²SCAN+rVV10, optB88-vdW and RPBE are single points on those structures. optB88-vdW is close kin to rev-vdW-DF2, so their agreement shows little, and RPBE has no dispersion, so it binds large fragments too weakly. A star marks what is adsorbed. Each fragment is alone in its cell on a clean face, where a film that grows is crowded and rough. Energies are electronic, with no zero-point energy unless they say so. The slab is Cu64, with its lowest 32 atoms held, in a cell of 0.90 nm² by 27.5 Å, with a dipole correction. Its k-mesh is 2×2 shifted for structures and 4×4 shifted for energies, which are extrapolated from a Gaussian smearing of 0.2 eV. Each energy had a search for lower electronic states. rev-vdW-DF2's also tested for a magnet, and the other methods have spin only where it found one. Wavenumbers are with the slab held still, so by the reduced mass the stretch of a bond to one of its atoms is too low, by up to about half where that atom is much the lighter. Reactants and products are each at their lowest found, and apart, from runs that aren't among those timed here. For a metal complex that any cycle doses, a whole silane, H2, O2, O3 and N2O, that is only among the forms in which it lands from the gas. Atoms count as bonded within 1.22 times the sum of their covalent radii plus 0.1 Å, and hollows of different stacking aren't told apart.", "search": "The learned potential PET-MAD began 18 scans and 40 guesses with the bonds half made, and refined the lowest, which it also tried at 24 other places. Another learned potential climbed from 32 copies of the lowest tops. DFT tried 2 of the lowest paths, and a lower one may exist. Moves between sites and conformers are taken to be faster than the step. One calculator jumped between all these structures, which is the likely cause of any warning on its trajectory's energy.", "known_errors": ["Against 15 barriers of small molecules on Ru, Rh, Ir and NiAl, derived from measurements (three are those of functionals that match molecular beams, one of them RPBE), the mean absolute error was 0.41 eV (46% of the mean size) in rev-vdW-DF2, 0.50 (55%) in r²SCAN+rVV10, 0.35 (39%) in optB88-vdW and 0.16 (18%) in RPBE. On average rev-vdW-DF2 put the 7 from the gas 0.56 eV (77%) too low, the 5 splittings on the surface 0.29 eV (31%) too low and the 3 recombinations 0.28 eV (22%) too high. In rev-vdW-DF2, 29 differences between them of over 0.2 eV (0.87 on average) were 58% off, and 86% had the right sign. So rev-vdW-DF2 missed our pass mark (0.2 eV and 25%, with differences under 50% off and 85% right in sign). RPBE met it. Trends between faces are barely tested. No measured case had a halogen, a precursor or a large ligand, or was on Mo or a silicide.", "A random 162 steps were searched again on PET-MAD alone, about three times as hard and from another seed. In rev-vdW-DF2 its top was over 0.1 eV lower (about 14% of a typical barrier) in 24, and that much higher in 11. Only 10 of the lower ones were converged saddles that lead to the products, and those were at most 0.5 eV lower.", "As a test of the program alone, VASP made r²SCAN+rVV10 single points on the same structures for 1099 steps of smaller fragments without spin. Its barriers differed from our DFT code's by a mean 0.004 eV (0.6% of their mean size), and by at most 0.03."], "outcome": "The top is a saddle that was converged on DFT's forces, with a negative curvature along its mode. DFT relaxations from its two sides gave the structures before and after it. Those could stop at 0.05 eV/Å, so either may be a shelf and no true minimum.", "top_above_the_reactants_eV": {"rev-vdW-DF2": 1.03, "r²SCAN+rVV10": 1.03, "optB88-vdW": 1.11, "RPBE": 1.09, "range": "0.08 eV, 8% of their mean size (0.08 eV without RPBE)"}, "reaction_energy_eV": {"rev-vdW-DF2": 0.75, "r²SCAN+rVV10": 0.83, "optB88-vdW": 0.81, "RPBE": 0.57, "range": "0.26 eV, 35% of their mean size (0.08 eV without RPBE)", "signs": "agree"}, "rates": {"about": "By transition-state theory, at kT/h over the highest in free energy of the top and the two sides, with no tunnelling, diffusion or count of equivalent paths. Where two fragments meet, a constant is per site, and is to be multiplied by both coverages. The adsorbate's atoms vibrate harmonically on a rigid slab, with imaginary modes and those under 50 cm⁻¹ raised to that, which understates the entropy of what is loosely bound.", "°C": [200, 300, 400], "forward": {"rev-vdW-DF2_zero_point_change_to_the_top_eV": -0.05, "rev-vdW-DF2_prefactor_over_the_top_at_300_°C_per_s": "1.7e+10", "log10_rate_constant_per_s": {"rev-vdW-DF2": [-0.1, 1.6, 2.8], "r²SCAN+rVV10": [0.0, 1.7, 2.8], "optB88-vdW": [-0.8, 1.0, 2.2], "RPBE": [-0.7, 1.1, 2.3], "range": [0.8, 0.7, 0.6], "range_without_RPBE": [0.8, 0.7, 0.6]}}, "backward": {"rev-vdW-DF2_zero_point_change_to_the_top_eV": -0.08, "rev-vdW-DF2_prefactor_over_the_top_at_300_°C_per_s": "5.6e+11", "log10_rate_constant_per_s": {"rev-vdW-DF2": [9.6, 10.0, 10.3], "r²SCAN+rVV10": [10.6, 10.8, 10.9], "optB88-vdW": [9.4, 9.8, 10.1], "RPBE": [7.0, 7.8, 8.4], "range": [3.6, 3.0, 2.5], "range_without_RPBE": [1.2, 1.0, 0.8]}}}, "in_rev-vdW-DF2": {"apart": {"H2*": "no bond to the slab", "Cl*": "Cl to 3 Cu", "HCl*": "no bond to the slab", "H*": "H to 3 Cu"}, "along_the_path": {"before": {"eV_against_the_top_on_the_structures_mesh": -1.02, "parting_H1–H2_Å": 0.76, "forming_H1–Cl3_Å": 3.1, "bonded": "Cl to 3 Cu"}, "top": {"eV_against_the_top_on_the_structures_mesh": 0.0, "parting_H1–H2_Å": 1.08, "forming_H1–Cl3_Å": 1.59, "bonded": "H to 2 Cu; Cl to 1 Cu"}, "after": {"eV_against_the_top_on_the_structures_mesh": -0.27, "parting_H1–H2_Å": 2.13, "forming_H1–Cl3_Å": 1.3, "bonded": "H to 3 Cu"}}, "at_the_top": {"bonds_to_the_slab_Å": {"H2–Cu(s)": [1.83, 1.84], "Cl3–Cu(s)": [2.38]}, "own_bonds_Å": {"H1–Cl3": 1.59}, "bader_charge_e": -0.46, "bader_charges_e": {"H1": 0.26, "H2": -0.27, "Cl3": -0.45}, "work_function_eV": {"clean": 5.02, "with_it": 5.16}, "d_band_centre_of_the_bonded_atoms_when_clean_eV": -2.44, "largest_move_of_a_slab_atom_Å": 0.11, "wavenumbers_cm-1": "866i 27 84 191 248 632 924 990 1109", "structure_Å": "H1 0.00 0.00 1.80; H2 0.80 -0.47 1.24; Cl3 -1.27 0.73 2.42; Cu(s) -0.24 -1.35 0.01; Cu(s) 1.04 0.87 0.01; Cu(s) -1.62 0.92 0.07"}}, "run_times": ["a search for a fragment's poses with the learned potential PET-MAD (66 atoms): 184 s on 16 vCPUs (AMD EPYC).", "a search for a step's saddles with the learned potential PET-MAD (67 atoms): 1,265 s on 16 vCPUs (Intel Xeon).", "rev-vdW-DF2 search for a saddle and its ends in our DFT code, with the learned potential PET-MAD choosing the steps (67 atoms): 824 s on 16 vCPUs (AMD EPYC).", "rev-vdW-DF2 relaxation of a slab in our DFT code (64 atoms): 33 s on 16 vCPUs (AMD EPYC).", "rev-vdW-DF2 single point on a slab in our DFT code, with a search for lower electronic states, 3 runs (64 to 67 atoms): 21 to 730 s each on 16 vCPUs (AMD EPYC, Intel Xeon).", "r²SCAN+rVV10 single point on a slab in our DFT code, with a search for lower electronic states, 2 runs (64 to 67 atoms): 161 to 349 s each on 16 vCPUs (AMD EPYC, Intel Xeon).", "optB88-vdW single point on a slab in our DFT code, with a search for lower electronic states, 2 runs (64 to 67 atoms): 75 to 155 s each on 16 vCPUs (AMD EPYC, Intel Xeon).", "RPBE single point on a slab in our DFT code, with a search for lower electronic states, 2 runs (64 to 67 atoms): 66 to 87 s each on 16 vCPUs (Intel Xeon).", "searches for saddles and their ends with a learned potential, and not DFT (67 atoms): 16 s on one shared H100.", "rev-vdW-DF2 force constants of an adsorbate by finite differences in our DFT code (67 atoms): 409 s on 16 vCPUs (Intel Xeon)."]}